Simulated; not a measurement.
{"formula": "Si3N4", "space_group": "P6_3/m", "property": "point defect", "of": {"defect": "Sb on Si's site"}, "method": {"name": "HSE06 supercell at one k-point, with the atoms relaxed from where r²SCAN left them after a search in PBEsol, and corrected for its size, with r²SCAN's changes of energy in a larger supercell of 168 atoms", "program": "VASP 6.6.1, with our DFT code for the band gap and the permittivities, and pydefect 0.10.1 for the correction", "known_error": "Twenty donors' levels were 0.13 eV from measured ones on average, but the eight deeper than 0.1 eV were 0.3 off and the worst 1.2; those tests had no larger supercell and no relaxation in the hybrid. This method failed a later check on impurities of many sorts, though it would have passed without the cases in Ge. It missed 11 of 52 measured levels, and we allowed at most a fifth. With each missed one put at a band edge, it was off by 17% of the gap on average, and a guess of mid-gap by 24%. That leaves out 54 more, which it hadn't settled or hadn't been run for. Of the 33 in hosts other than Ge it missed 2, and was off by 9%, against that guess's 24%."}, "notes": ["The remaining notes are on the crystal's structure and ground state.", "The gap in r²SCAN is typically 20 to 30% too narrow, by our tests."], "caution": "Some of these results are doubtful; see the notes after them.", "values": {"host_band_gap_eV": 5.77, "stable_charges": [1, -1, -3], "further_charges_may_be_stable": true, "transition_levels": [{"charges": "+1/-1", "above_valence_band_eV": 2.94, "below_conduction_band_eV": 2.83}, {"charges": "-1/-3", "above_valence_band_eV": 5.1, "below_conduction_band_eV": 0.67}]}, "structure": {"cell": {"a": 7.606, "c": 2.906}, "sites": [["Si", "6h", 0.1755, 0.4061, 0.25], ["N", "2c", "1/3", "2/3", 0.25], ["N", "6h", 0.3303, 0.2991, 0.25]], "relaxed_in": "r²SCAN", "starting_structure": "a measured one from the Crystallography Open Database"}, "ground_state": {"method": "r²SCAN", "program": "our DFT code", "energy_above_hull_meV_per_atom": 0, "magnetic_order": "none"}, "notes_on_the_results": {"notes": ["Charges from +1 to −3 were calculated, in a supercell of 84 atoms whose images lie 9.6 Å apart. There, at one mean-value k-point, away from Γ, VASP relaxed 24 defect structures with PBEsol, and then, with r²SCAN, the best at each charge that the defect held. A relaxation stops, often at its first step in the second functional, once it is predicted to gain under 4 meV more in the first or 8 meV in the second, and that gain is counted. One that runs out of steps may have up to 50 meV left. The size correction (after Kumagai and Oba) uses a static permittivity of 7.7.", "VASP then relaxed the perfect cell and six of the defect's structures in HSE06, on the same lattice. The perfect cell's atoms hardly moved. The valence-band top is the perfect cell's highest level, moved by r²SCAN's step from its k-point to the true top, and the gap of 5.8 eV is HSE06's by our DFT code.", "With r²SCAN, VASP also relaxed the states that are stable or nearly so in a larger supercell, of 168 atoms whose images lie 13.2 Å apart, and corrected them likewise. That changed their energies by −0.03 eV at +1, −0.04 eV at 0, +0.02 eV at −1, +0.01 eV at −2 and +0.14 eV at −3. HSE06 wasn't run in that cell, and its energies at those charges are given the same changes. A still larger cell might move a level by up to as much again, either way.", "As the Fermi level rises through the gap, the defect's charge goes from +1 to −1, then −3. (+1/−1) lies 2.94 eV above the valence-band top and 2.83 eV below the conduction-band bottom. It takes more than one electron at once (negative U), and there the charge 0 lies 0.49 eV higher. (−1/−3) lies 5.10 eV above the valence-band top and 0.67 eV below the conduction-band bottom. It takes more than one electron at once, but there the charge −2 lies 0.01 eV higher, so near that a negative U isn't shown.", "Counting from the valence-band top, the study from r²SCAN's energies, in the same gap, has (+1/−1) at 2.87 eV; (−1/−2) at 5.06 eV; (−2/−3) at 5.22 eV.", "At a charge of +1, it has 4 N at 1.92 Å, where Si had 4 N at 1.73 Å. At a charge of −1, it has 3 N at 2.03 to 2.05 Å, where Si had 4 N at 1.73 Å (of which 1 N is now 3.50 Å away), and lies 1.7 Å off the site. At a charge of −3, it has 3 N at 2.10 to 2.55 Å, where Si had 4 N at 1.73 Å (of which 2 N are now 3.05 to 3.81 Å away), and lies 2.0 Å off the site, and one N atom has moved 0.8 Å away from the defect's site.", "The defect's own relaxation in HSE06 gained 0.02 eV at +1, 0.02 eV at 0, 0.01 eV at −1, 0.01 eV at −2 and 0.01 eV at −3.", "The following capture's numbers are only for information, and aren't settled, since one of its two states isn't counted as stable. At a charge of 0 the defect can capture an electron from the conduction-band bottom, which frees 3.32 eV. The atoms then rearrange, by 18.5 amu^½ Å in mass-weighted distance, and give 2.44 eV to phonons, so the emission peaks at 0.88 eV. Of that relaxation, 0.19 eV is the correction for the cell's size, mostly for the ions' polarisation beyond it. The motion and its forces are only those within the cell. An atom moves by 1.5 Å or more, so that distance is too long if a like site lies nearer. By the forces that set off that motion, the phonons' mean energy is 57 meV, and so the Huang–Rhys factor is 43. That makes the band 0.88 eV wide at half its height in the cold, and 0.98 eV at 300 K. The two states' parabolas cross 0.08 eV up, which is the classical barrier to capture without light. Any error in HSE06's gap passes into these energies. This capture is at the level (0/−1), 2.45 eV above the valence-band top and 3.32 eV below the conduction-band bottom. That isn't among the levels above, since the state at a charge of 0 misses being stable by 0.49 eV where it comes nearest. In that state, with one unpaired electron and 81% of the atoms' spin on one Sb and two N, it has 4 N at 1.98 to 2.02 Å, where Si had 4 N at 1.73 Å.", "At a charge of −3 it has moved so far that it is really an interstitial beside a vacancy. Only the nearest neighbours are listed, so longer bonds may be left out.", "HSE06 often makes so wide a gap too narrow, by a few tenths of an eV or, in the widest, by over 2 eV, so levels may lie further from one edge or both than is given, and one just inside the true gap may be missed.", "The functionals r²SCAN and HSE06 agree that this defect can turn positive (a donor level) or negative (an acceptor level), but not on its charges: in r²SCAN it is stable at a charge of +1, −1, −2 and −3; in HSE06 at +1, −1 and −3. A level counts here however deep it is, and needn't dope the crystal. Further charges may be stable in HSE06. The one level that can be compared is (+1/−1): r²SCAN and HSE06 put it 50% and 51% of the way up their gaps, and differ by 1% of the gap. These results aren't independent: the hybrid starts from r²SCAN's structures and spins and tries no other charge, and r²SCAN takes HSE06's band edges. The defect wasn't calculated in DD-RSH-CAM.", "Across a series of dopants on Si's site in this crystal, r²SCAN, HSE06 and DD-RSH-CAM mostly agree on the trend of the levels that all three give as values. Among 17 dopants, 121 pairs of those levels have the same charges and lie at least 5% of the gap apart in some functional, and all three put 120 of these pairs in the same order. That leaves out any level that one of them doesn't settle, on which they may agree less. On whether a dopant can turn positive, negative, both or neither anywhere in the gap, they agree for 11 of the 12 whose stable charges all three give."]}, "run_times": {"this_property": ["Our DFT code, r²SCAN single point (14 atoms, 72 k-points): 5 s on 4 vCPUs (AMD EPYC).", "Our DFT code, HSE06 single point with band energies (14 atoms, 63 k-points, bands at 6 k-points): 34 s on 16 vCPUs (AMD EPYC).", "Our DFT code, r²SCAN single point with band energies (14 atoms, 160 k-points, bands at 4 k-points): 6 s on 4 vCPUs (AMD EPYC).", "Our DFT code, r²SCAN DFPT Γ-point phonons, permittivity and Born charges with their ground state (14 atoms, 72 k-points, further k-points of its own for the field's response): 18 s on 16 vCPUs (AMD EPYC).", "pydefect, finite-size charge corrections, 43 runs: 2 to 5 s each on 4 vCPUs, summing to 2.0 min.", "Its runs, timed or not, include those on the perfect crystal, and the semilocal search for the defect's structures."]}}